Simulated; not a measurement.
{"formula": "KLa5V2O13", "space_group": "C2/m", "property": "band gap under pressure", "method": {"name": "r²SCAN, from cells of slightly less and more volume with the shape and atoms relaxed, at 0 K", "program": "dft", "known_error": "In our tests of r²SCAN on nine mostly stiff crystals without moments, the gap's dE/d ln V was on average 1.0 eV from the measured one and its dE/dP 7 meV per GPa, though a soft crystal's error per GPa can be many times that."}, "notes": ["The remaining notes are on the crystal's structure and ground state.", "In a chromate or an alkali metal's vanadate, the gap in r²SCAN can be too wide, as four were by 15 to 23% in our tests."], "values": {"gap_slope_with_pressure_meV_per_GPa": -30.0, "gap_slope_with_log_volume_eV": 2.96, "least_direct_gap_slope_with_log_volume_eV": 2.96, "hydrostatic_bulk_modulus_GPa": 98.6}, "structure": {"cell": {"a": 20.199, "b": 5.936, "c": 12.587, "beta": 118.2}, "sites": [["K", "4g", 0, 0.2487, 0], ["La", "4i", 0.0314, 0, 0.6666], ["La", "4i", 0.1908, 0, 0.4119], ["La", "4i", 0.2379, 0, 0.7427], ["La", "4i", 0.3347, 0, 0.1146], ["La", "4i", 0.3915, 0, 0.4433], ["V", "4i", 0.1551, 0, 0.0544], ["V", "4i", 0.4411, 0, 0.7416], ["O", "4h", 0, 0.2434, 0.5], ["O", "4i", 0.0801, 0, 0.9154], ["O", "4i", 0.1276, 0, 0.161], ["O", "4i", 0.3854, 0, 0.8071], ["O", "4i", 0.4668, 0, 0.1496], ["O", "8j", 0.0761, 0.2665, 0.3495], ["O", "8j", 0.1374, 0.2504, 0.7298], ["O", "8j", 0.2111, 0.2333, 0.07], ["O", "8j", 0.2169, 0.2459, 0.5823]], "relaxed_in": "r²SCAN", "starting_structure": "a calculated one from the Materials Project"}, "ground_state": {"method": "r²SCAN", "program": "dft", "energy_above_hull_meV_per_atom": 0, "band_gap_eV": 3.28, "magnetic_order": "none"}, "notes_on_the_results": {"notes": ["With 2% less and more volume (steps of 0.02 in ln V), and the shape and atoms relaxed, the pressure changes by +2.08 and −1.87 GPa, which is a bulk modulus of 98.6 GPa. Each 1% of volume changes a by 0.35%, b by 0.25% and c by 0.43%, and the angles too.", "The r²SCAN gap changes by −57 meV when squeezed and by +61 meV when stretched, so dE/d ln V is 2.96 eV and dE/dP is −30.0 meV per GPa.", "The gap stays direct, so the least direct gap has nearly the same slope."]}, "run_times": {"this_property": ["r²SCAN relaxation in a fixed cell, 7 runs (42 atoms, 60 k-points): from 45 s to 3.6 min (both of those: 6 steps) on 16 vCPUs, summing to 10 min.", "r²SCAN single point with band energies, 3 runs (42 atoms, 24 k-points, bands at 26 k-points): 25 to 46 s each on 16 vCPUs (Intel Xeon), summing to 99 s.", "Together these used 3.1 vCPU-hours."]}}